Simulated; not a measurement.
{"film": "amorphous In–Ga–Zn oxide (In:Ga:Zn = 1:1:2)", "defect": "one H in an oxygen vacancy", "method": "Plane-wave PAW DFT in VASP 6.6.1, with the potentials In_d, Ga_d_GW, Zn, O and H, at 450 eV, in a periodic amorphous cell of about 72 metal atoms, made self-consistent at the one k-point (¼, ¼, ¼). Each run begins with a rough one in PBEsol, which in a charged cell gives a BRMIX warning, as it starts from neutral atoms. Every run is a single point at a structure that r²SCAN relaxed in our DFT code, in a cell that a learned potential had quenched. A defect's structure is a minimum from a search about one site. It needn't be the lowest there, nor its charge the stable one. The cell has one defect for about 100 O, and a uniform background cancels any charge. Its O are matched to the perfect film's by the least movement, which also names any vacant site, and a distance from the defect is from the nearest of that site and its H. r²SCAN and LAK are meta-GGAs, and HSE06 is a screened hybrid. A hyperfine coupling, as ESR or ENDOR sees it, is between the cell's one unpaired electron and a nucleus, with the atoms at rest, scalar relativity and no spin–orbit coupling. It has an isotropic (Fermi contact) part and a dipolar one, and its principal values include both. The core's polarisation is included for O, and left out for the metals. The nuclear g-factors are 5.586 for ¹H, −0.758 for ¹⁷O, 1.231 for ¹¹⁵In, 1.344 for ⁶⁹Ga and 0.350 for ⁶⁷Zn, from PySCF's table. An atom's spin is that within its own sphere, so the atoms' spins add up to less than one, and H's small sphere holds only about 37% of a neutral H atom's. The spread is the share of the atoms over which the spin lies, by the participation ratio of their spins' sizes. The pattern's standard deviation is that in field of all the ESR lines together, resolved splittings included, from the couplings of all the cell's In, Ga and H, taken as those isotopes, over all directions, at a g of 2 and in a much greater field. It isn't one line's width, and where one nucleus gives most of it, ESR may see separate lines. In, Ga and Zn count as bonded to O within 2.65, 2.35 and 2.5 Å, and to H within 2.45, 2.2 and 2.25, and H to O within 1.3.", "film's_making": "The film is modelled by 8 cubic, periodic and stoichiometric cells of 162 atoms, with no surface and no hydrogen of their own. A learned potential cooled each from a melt, at 30 K/ps from 1,900 to 700 K, at no pressure. Most compositions were cooled more slowly, but those like this one then tend to crystallise. r²SCAN relaxed the cells to zero pressure, though a cube keeps a shear stress of about 1 GPa, and aged them: it put a vacancy (neutral, and +2) or a proton at each O, or a hydride beside each metal atom, relaxed, undid that and relaxed again, and kept any form that was over 0.04 eV lower with no O–O or metal–metal bond. A wider search can still find lower ones. A sputtered or ALD film isn't made so, and its structure may differ.", "known_errors": "Such a form is almost never the stable one, and many sites have none. Of about 2,100, 99% lay over the mean of the two neighbouring charges in HSE06, and a neutral H atom by 1.7 to 3.2 eV. In eight small radicals in r²SCAN, each element's largest principal values were on average within 3% of those of PySCF with all electrons. In another, whose spin lies in a p orbital of O, r²SCAN's isotropic part there was 50% too large, and HSE06's 4%. At a Zn with spin in its d shell, the core's term that is left out can exceed the isotropic coupling. In six defects' cells in r²SCAN, four k-points moved the largest isotropic coupling by at most 3%, though in three the gap closed, so a larger cell, which wasn't tried, might not hold the electron so. LAK's and HSE06's values are at r²SCAN's structure, and would differ at their own. No second code has repeated a film.", "lab_check": "Against the largest principal values at ten nuclei, of interstitial Zn in ZnSe, H in CaF₂, muonium in MgO and the radicals ZnH, GaO and InO, HSE06's median miss was 5%, with eight within 30%, which passes our bars of 15% and three quarters. r²SCAN's was 5%, and LAK's 6%. But the only Ga and In among them, in GaO and InO, were 46 and 68% too small in HSE06, 30 and 44% in r²SCAN, and 10 and 12% in LAK. We found no measured coupling of a vacancy, or in a film.", "series": "Hyperfine couplings: single H atoms in oxygen vacancies in amorphous In–Ga–Zn oxide (In:Ga:Zn = 1:1:2)", "cell": {"name": "cell 5, site 118", "atoms_with_no_defect": "In18 Ga18 Zn36 O90", "side_Å": 12.83, "film's_density_g/cm³": 5.67}, "charge": "0", "hydrogen_is": "H on metal", "metals_about_the_vacant_site_in_the_perfect_film": "InGaZn", "atoms_within_4_Å_of_the_defect_or_described_below,_by_their_numbers_in_this_cell,_xyz_in_Å": "the vacant site: -0.29 -0.19 1.18; H 161: 0.00 0.00 0.00; Ga 22: -0.68 1.61 -0.42; In 0: -0.43 -1.86 0.15; Zn 61: -1.80 -0.41 2.73; O 128: 0.79 -2.37 1.81; O 145: -1.25 1.55 2.74; O 89: -2.26 -1.80 1.40; O 122: -1.87 -1.45 -1.40; O 124: -2.52 1.25 0.14; O 74: 1.98 1.28 2.44; O 111: 0.17 2.96 0.60; O 160: 2.53 1.46 -0.94; Zn 46: 0.52 2.56 2.43; O 149: -0.69 -0.72 4.30; Zn 41: -3.13 -0.65 -0.27; Zn 47: 0.75 -1.98 3.72; Ga 23: 2.95 1.32 0.89; O 117: 0.48 -2.10 -2.78; O 101: -3.60 0.35 2.89; Ga 20: -1.36 -1.91 -3.09; O 131: -0.35 -3.87 -0.51; In 7: -3.20 2.35 2.09; O 152: -1.61 3.42 -1.25; In 1: -0.71 1.43 4.79; O 80: 3.94 -0.21 0.57; In 8: 2.00 2.98 -2.23", "about_this_form": ["A wider search in r²SCAN has since found a lower form at this site and charge.", "In r²SCAN this form's highest filled level lies over the conduction edge or within 0.3 eV of it, so in a larger cell the band may take its electrons."], "electrons": "one more than O²⁻, OH⁻, H⁻ and H₂ need", "spin's_spread": {"r²SCAN": 0.033, "LAK": 0.032, "HSE06": 0.029}, "atom_with_the_most_spin_in_its_sphere": {"r²SCAN": "Ga 22", "LAK": "Ga 22", "HSE06": "Ga 22"}, "nuclei,_which_are_any_H_and_the_atoms_with_the_most_spin_or_contact_density": [{"nucleus": "¹H of atom 161", "neighbours_(and_how_many_O_each_metal_has)": "Ga at 1.79 Å (3 O), In at 1.92 Å (4 O); nearest O at 2.75 and 2.82 Å", "spin_in_s,_p_and_d": {"r²SCAN": "0.005 0.003 0.000", "LAK": "0.000 0.003 0.000", "HSE06": "0.002 0.004 0.000"}, "isotropic_coupling_MHz": {"r²SCAN": 19.5, "LAK": 0.9, "HSE06": 6.7}, "principal_values_MHz": {"r²SCAN": [10.2, 11.4, 36.8], "LAK": [-8.0, -9.3, 19.9], "HSE06": [-2.1, -3.4, 25.6]}}, {"nucleus": "⁶⁹Ga of atom 22", "neighbours": "O at 1.89, 1.96 and 2.20 Å; H at 1.79 Å; nearest metal Ga at 2.83 Å", "from_the_defect_Å": 1.79, "in_the_perfect_film": "O at 1.78, 1.84, 1.87 and 1.93 Å; nearest metal Zn at 2.79 Å", "moved_from_there_Å": 1.44, "spin_in_s,_p_and_d": {"r²SCAN": "0.172 0.083 -0.002", "LAK": "0.185 0.084 -0.004", "HSE06": "0.190 0.083 0.000"}, "isotropic_coupling_MHz": {"r²SCAN": 3445, "LAK": 3771, "HSE06": 3760}, "principal_values_MHz": {"r²SCAN": [3390, 3398, 3547], "LAK": [3712, 3719, 3884], "HSE06": [3702, 3710, 3867]}}, {"nucleus": "¹¹⁵In of atom 0", "neighbours": "O at 2.11, 2.12, 2.16 and 2.21 Å; H at 1.92 Å; nearest metal Zn at 2.99 Å", "from_the_defect_Å": 1.92, "in_the_perfect_film": "O at 2.05, 2.09, 2.11, 2.14 and 2.20 Å; nearest metal Zn at 2.95 Å", "moved_from_there_Å": 0.19, "spin_in_s,_p_and_d": {"r²SCAN": "0.052 0.030 0.005", "LAK": "0.054 0.034 0.004", "HSE06": "0.061 0.032 0.006"}, "isotropic_coupling_MHz": {"r²SCAN": 1630, "LAK": 1583, "HSE06": 1742}, "principal_values_MHz": {"r²SCAN": [1598, 1600, 1693], "LAK": [1549, 1550, 1651], "HSE06": [1707, 1708, 1811]}}, {"nucleus": "¹⁷O of atom 152", "neighbours_(and_how_many_O_each_metal_has)": "Ga at 1.89 Å (4 O), Zn at 2.00 Å (4 O), In at 2.10 Å (5 O), Ga at 2.20 Å (3 O)", "from_the_defect_Å": 3.98, "in_the_perfect_film": "Ga at 1.82 Å (4 O), Zn at 1.93 Å (4 O), In at 2.04 Å (5 O)", "moved_from_there_Å": 0.26, "spin_in_s,_p_and_d": {"r²SCAN": "0.007 0.031 0.000", "LAK": "0.007 0.036 0.000", "HSE06": "0.007 0.032 0.000"}, "isotropic_coupling_MHz": {"r²SCAN": -60.5, "LAK": -62.6, "HSE06": -61.5}, "principal_values_MHz": {"r²SCAN": [-53.8, -53.9, -73.7], "LAK": [-55.4, -55.5, -76.7], "HSE06": [-54.4, -54.7, -75.5]}}, {"nucleus": "¹⁷O of atom 111", "neighbours_(and_how_many_O_each_metal_has)": "Ga at 1.86 Å (4 O), Ga at 1.89 Å (3 O), Zn at 1.91 Å (4 O)", "from_the_defect_Å": 3.02, "in_the_perfect_film": "Ga at 1.84 Å (4 O), Ga at 1.88 Å (4 O), Zn at 1.97 Å (4 O)", "moved_from_there_Å": 0.17, "spin_in_s,_p_and_d": {"r²SCAN": "0.006 0.031 0.000", "LAK": "0.006 0.034 0.000", "HSE06": "0.006 0.033 0.000"}, "isotropic_coupling_MHz": {"r²SCAN": -53.1, "LAK": -53.7, "HSE06": -56.8}, "principal_values_MHz": {"r²SCAN": [-46.1, -46.5, -66.8], "LAK": [-46.8, -47.0, -67.5], "HSE06": [-49.2, -49.6, -71.7]}}, {"nucleus": "¹¹⁵In of atom 8", "neighbours": "O at 2.07, 2.11, 2.14, 2.15 and 2.35 Å; nearest metal Zn at 3.04 Å", "from_the_defect_Å": 4.22, "in_the_perfect_film": "O at 2.06, 2.10, 2.12, 2.14 and 2.34 Å; nearest metal Zn at 3.03 Å", "moved_from_there_Å": 0.03, "spin_in_s,_p_and_d": {"r²SCAN": "0.004 0.002 0.002", "LAK": "0.003 0.001 0.002", "HSE06": "0.005 0.003 0.002"}, "isotropic_coupling_MHz": {"r²SCAN": 138, "LAK": 91, "HSE06": 124}, "principal_values_MHz": {"r²SCAN": [134, 134, 147], "LAK": [86, 87, 99], "HSE06": [119, 120, 134]}}, {"nucleus": "¹¹⁵In of atom 7", "neighbours": "O at 2.15, 2.16, 2.19, 2.20, 2.33 and 2.60 Å; nearest metal Zn at 3.16 Å", "from_the_defect_Å": 3.96, "in_the_perfect_film": "O at 2.12, 2.21, 2.25, 2.30, 2.30, 2.41 and 2.52 Å; nearest metal Ga at 3.03 Å", "moved_from_there_Å": 0.35, "spin_in_s,_p_and_d": {"r²SCAN": "0.005 0.002 0.000", "LAK": "0.005 0.002 0.000", "HSE06": "0.005 0.002 0.000"}, "isotropic_coupling_MHz": {"r²SCAN": 164, "LAK": 129, "HSE06": 130}, "principal_values_MHz": {"r²SCAN": [162, 162, 168], "LAK": [127, 127, 133], "HSE06": [128, 128, 134]}}], "ESR_pattern's_standard_deviation_mT": {"whole": {"r²SCAN": 218.0, "LAK": 222.3, "HSE06": 234.3}, "without_the_nucleus_that_adds_most": {"r²SCAN": 139.7, "LAK": 151.7, "HSE06": 151.4}}, "run_times": ["r²SCAN single point with spin, and hyperfine couplings, in VASP (162 atoms): 1,818 s on 16 vCPUs (Intel Xeon).", "LAK single point with spin, and hyperfine couplings, in VASP (162 atoms): 1,398 s on 16 vCPUs (AMD EPYC).", "HSE06 single point with spin, and hyperfine couplings, in VASP (162 atoms): 4,075 s on 32 vCPUs (AMD EPYC)."]}